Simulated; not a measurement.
{"capacitor": "A film of wurtzite AlN (0001), 8 cation planes thick, at the polar bulk's lattice, on Pt(111) and under Ti-ended TiN(111)", "model": "It's a periodic stack at 0 K, which starts as one domain with abrupt, coherent interfaces, though the search may move their outermost anions. The two electrodes' slabs touch across the cell's boundary, which shorts the capacitor. The cell's area is 25.0 Å², each plane has 3 of the film's cations, and the electrodes are strained onto it. Unless a change is named, the film starts stoichiometric, in whole bilayers. Polarisation is counted from the flat, layered form's, so it points to the metal-polar face.", "method": "Plane-wave PAW DFT in VASP 6.6.1 at 520 eV, with 6 irreducible k-points, Gaussian smearing of 0.15 eV and no spin. For each face the learned potential PET-MAD proposed structures, from a basin-hopping search of the registry and the outermost atoms' places, at one orientation of the electrode. Where it found several low ones, they were ranked by three DFT steps each, in a film of 6 cation planes whose middle was held as in the bulk. PET-MAD alone chose the two electrodes' registry on each other. The whole stack's atoms and its third cell vector were then relaxed in r²SCAN+rVV10, with PET-MAD proposing the steps. Every other method is a single point on that structure. A barrier is the distance from the Fermi level to the film's band edge, extrapolated to its outermost cations along the straight line of the electrostatic potential at its middle's atoms, whose slope is the field. In a polar (001) fluorite that line is fitted with a tail from each face, which falls to 31% a plane, so its field is the one that the middle would have without the faces' distortions. r²SCAN+rVV10's edges are those of a crystal that repeats the film's middle, on a Γ-centred mesh and without spin–orbit coupling. Each other method's edges are those, moved by its difference from r²SCAN+rVV10 in the bulk. r²SCAN+rVV10, PBEsol, LDA and RPBE, whose gaps are too small, are each self-consistent in the whole stack, as is TASK, whose gap is wider. The values with HSE06's edges keep r²SCAN+rVV10's potential and Fermi level in the stack. The polarisation is the Berry phase of the crystal that repeats the middle, and the displacement field adds the electrons' response to the film's field, by PBEsol's optical permittivity. A layer's offset is null where it lacks a fifth or more of the bulk's anions. A contact is a pair within 1.2 times the sum of its covalent radii, and isn't a bond where anions lie between two metals.", "known_errors": "These ideal interfaces miss our marks against measured ones, which are rough, oxidised and full of defects. Our 52 barriers with HSE06's edges are a mean of 0.6 eV (28%) off, counting three that we couldn't calculate as wholly wrong, and their changes between electrodes 0.47 eV (94%), with 71% of signs right. In GaN the Fermi level always came out too near the valence band, by up to 1.2 eV. In our own tests, HSE06 in the whole stack differed from its edges alone by a mean of 0.15 eV, and by up to 0.7 (25%). An electrode twice as thick moved two stacks' barriers by up to 0.07 eV (3%), and Quantum ESPRESSO matched VASP's PBEsol barriers to a mean of 0.01 eV (under 1%). The barriers' changes on switching also miss our mark. Eight are a mean of 0.7 eV (130%) from measured ones, which is worse than guessing no change. SrRuO₃'s screening length on BaTiO₃ is 2.1 and 3.4 times two measured ones. An electrode twice as thick moved two stacks' changes by 0.05 eV (14 and 10%). The four built-in voltages that we checked against measurements were a mean of 1.3 V (about 190%) off, and two had the wrong sign. These energies have no measured values to be checked against. Faces of nearly the same energy can have very different barriers, and the search can miss a lower one. Between HfO₂, Hf₀.₅Zr₀.₅O₂ and ZrO₂ on one electrode, beyond the usual shift between those films, 30% of the barriers differed by over 0.25 eV (14% of their mean), and the worst by 2.5 eV, which can reverse the change on switching. So such a difference may come from the face that was found, and not from the film or electrode.", "numerical_checks": {"polarised_upwards": "The relaxation took 6 DFT points, and left a largest force of 0.021 eV/Å. A single point with spin ended with no moment over 0.05 µB. A finer k-mesh moves PBEsol's barriers by up to 0.027 eV (0.6% of its gap), and the voltage across the film from -0.806 to -0.780 V (by 3%).", "polarised_downwards": "The relaxation took 6 DFT points, and left a largest force of 0.025 eV/Å. A single point with spin kept some moments, but changed the energy by under 0.005 eV a cell, which is too little to tell whether the stack is magnetic. A finer k-mesh moves PBEsol's barriers by up to 0.015 eV (0.4% of its gap), and the voltage across the film from -1.158 to -1.170 V (by 1%)."}, "doubts": ["Some of these results are doubtful; see the notes after them."], "the_film's_bulk": {"lattice": "stress-free", "atoms_in_its_cell": 4, "that_cell's_r²SCAN+rVV10_edges_A": [3.101, 3.101, 4.968], "angles_deg": [90.0, 90.0, 120.0], "gaps_eV": {"r²SCAN+rVV10": 4.93, "PBEsol": 4.22, "LDA": 4.32, "RPBE": 4.34, "TASK": 6.01, "HSE06": 5.67}, "the_polar_phase's_r²SCAN+rVV10_polarisation_across_the_film_uC_per_cm2": 135.2, "its_PBEsol_optical_permittivity": 4.7}, "the_bottom_electrode": {"crystal": "fcc Pt", "face": "Pt(111)", "r²SCAN+rVV10_bulk_a_b_c_A": [3.935, 3.935, 3.935], "principal_strains_to_fit_the_film_percent": [-3.5, -3.5], "atomic_planes": 5, "atoms_in_its_first_plane": {"Pt": 4}}, "the_top_electrode": {"crystal": "rock-salt TiN", "face": "Ti-ended TiN(111)", "r²SCAN+rVV10_bulk_a_b_c_A": [4.222, 4.222, 4.222], "principal_strains_to_fit_the_film_percent": [3.9, 3.9], "atomic_planes": 7, "atoms_in_its_first_plane": {"Ti": 3}}, "on_switching": {"about": "Each polarity has its own lowest interfaces, so these include any change in their bonding or registry, which a real electrode may not follow. The effective screening length is ε₀ times the barrier's change over the displacement field's, and is negative where that bonding outweighs the imperfect screening.", "the_bottom_electrode": {"electron_barrier_with_the_polarisation_pointing_away_less_towards_it_eV": {"r²SCAN+rVV10": -0.04, "PBEsol": -0.03, "LDA": -0.01, "RPBE": -0.03, "TASK": -0.05, "the_methods_agree_in_sign": "too close to tell", "PBEsol_on_a_finer_k-mesh": -0.05}, "r²SCAN+rVV10_effective_screening_length_A": -0.001}, "the_top_electrode": {"electron_barrier_with_the_polarisation_pointing_away_less_towards_it_eV": {"r²SCAN+rVV10": -0.43, "PBEsol": -0.32, "LDA": -0.29, "RPBE": -0.37, "TASK": -0.61, "the_methods_agree_in_sign": "yes", "PBEsol_on_a_finer_k-mesh": -0.34}, "r²SCAN+rVV10_effective_screening_length_A": -0.014}, "built-in_voltage_as_the_top's_electron_barrier_less_the_bottom's_interpolated_to_no_displacement_field_V": {"r²SCAN+rVV10": -1.11, "PBEsol": -0.97, "LDA": -0.97, "RPBE": -0.98, "TASK": -1.3, "the_methods_agree_in_sign": "yes"}, "mean_of_the_two_electron_barriers_upwards_less_downwards_eV": {"r²SCAN+rVV10": 0.19, "PBEsol": 0.14, "LDA": 0.14, "RPBE": 0.17, "TASK": 0.28, "the_methods_agree_in_sign": "yes"}, "energy_polarised_upwards_less_downwards_J_per_m2": {"r²SCAN+rVV10": 3.23, "PBEsol": 3.16, "LDA": 3.26, "RPBE": 3.13, "the_methods_agree_in_sign": "yes", "PBEsol_on_a_finer_k-mesh": 3.21}, "r²SCAN+rVV10_voltage_on_the_top_electrode_that_would_make_both_equally_stable_to_first_order_V": -1.19}, "polarised_upwards": {"outcome": "It stays polar, with 98% of the bulk's polarisation across its middle.", "between_the_outermost_cation_planes_A": 17.4, "barriers_at_the_bottom_and_top_eV": {"HSE06's edges on r²SCAN+rVV10's line-up": {"for_electrons": [3.55, 2.67], "for_holes": [2.09, 2.98]}, "r²SCAN+rVV10": {"for_electrons": [3.46, 2.58], "for_holes": [1.44, 2.33]}, "PBEsol": {"for_electrons": [2.96, 2.15], "for_holes": [1.24, 2.05]}, "LDA": {"for_electrons": [3.07, 2.24], "for_holes": [1.23, 2.05]}, "RPBE": {"for_electrons": [3.02, 2.23], "for_holes": [1.29, 2.08]}, "TASK": {"for_electrons": [4.36, 3.38], "for_holes": [1.62, 2.61]}, "PBEsol_on_a_finer_k-mesh": {"for_electrons": [2.96, 2.18], "for_holes": [1.24, 2.02]}}, "upward_field_in_the_film_MV_per_cm": {"r²SCAN+rVV10": -5.1, "PBEsol": -4.6, "LDA": -4.7, "RPBE": -4.5, "TASK": -5.6}, "r²SCAN+rVV10_in_the_middle": {"upward_polarisation_of_its_structure_at_no_field_uC_per_cm2": 132.5, "upward_displacement_field_uC_per_cm2": 130.4, "strain_across_the_film_percent": -0.3}, "r²SCAN+rVV10_cation_planes_from_the_bottom": {"height_A": [0.0, 2.49, 4.96, 7.44, 9.92, 12.4, 14.88, 17.4], "cations'_offset_above_their_layer's_anions_A": [0.5, 0.57, 0.57, 0.57, 0.57, 0.57, 0.57, 0.61], "that_offset_in_the_bulk_A": [0.59, 0.59, 0.59, 0.59, 0.59, 0.59, 0.59, 0.59], "states_at_the_Fermi_level_per_eV_and_cation": [0.0063, 0.001, 0.00011, 1.4e-05, 1.7e-05, 0.00011, 0.0012, 0.0044], "cations'_mean_Bader_charge_e": [2.4, 2.4, 2.4, 2.4, 2.4, 2.4, 2.4, 1.48]}, "r²SCAN+rVV10_interfaces": {"bottom": {"outermost_cations_to_the_electrode's_first_plane_A": 2.63, "that_plane's_buckling_A": 0.33, "outermost_non-metals'_heights_beyond_those_cations_A": {"N": [0.49, 0.49, 0.52]}, "contacts_from_the_film_to_the_electrode": [{"pair": "N–Pt", "per_nm2": 12.0, "shortest_and_mean_A": [2.17, 2.17]}, {"pair": "Al–Pt", "per_nm2": 28.0, "shortest_and_mean_A": [2.76, 3.0]}], "Bader_charge_of_the_electrode's_nearer_half_e_per_nm2": 1.22, "outermost_non-metals'_mean_Bader_charges_e": {"N": -1.96}, "search": "PET-MAD relaxed 192 structures, and DFT tried 2. In J/m² over the chosen one they had 0.00, 0.04 in r²SCAN+rVV10, roughly, and 0.00, 0.05 on PET-MAD."}, "top": {"outermost_cations_to_the_electrode's_first_plane_A": 2.25, "that_plane's_buckling_A": 0.0, "outermost_non-metals'_heights_beyond_those_cations_A": {"N": [-0.61, -0.61, -0.61]}, "contacts_from_the_film_to_the_electrode": [{"pair": "Al–Ti", "per_nm2": 36.0, "shortest_and_mean_A": [2.87, 2.87]}], "the_film_is_reconstructed_here": "Its outermost cations lie up to 1.8 Å from the bulk's sites.", "Bader_charge_of_the_electrode's_nearer_half_e_per_nm2": 4.64, "outermost_non-metals'_mean_Bader_charges_e": {"N": -2.41}, "search": "PET-MAD relaxed 192 structures, and DFT tried 2. In J/m² over the chosen one they had 0.00, 0.13 in r²SCAN+rVV10, roughly, and 0.00, 0.27 on PET-MAD."}}, "r²SCAN+rVV10_structure": {"formula": "N33Al24Ti12Pt20", "cell_A": [[0.0, 5.371, 0.0], [-4.651, 2.685, 0.0], [-0.531, -0.096, 41.215]], "atoms_x_y_z_A": "Pt -2.61 1.71 -12.44; Pt -0.34 0.41 -12.38; Pt -0.24 3.10 -12.33; Pt -2.61 4.34 -12.32; Pt -1.80 5.66 -9.92; Pt -4.13 4.33 -9.91; Pt -1.80 2.98 -9.87; Pt -4.12 7.02 -9.87; Pt -3.03 5.14 -7.51; Pt -0.70 1.11 -7.51; Pt -0.71 3.79 -7.43; Pt -3.03 2.45 -7.42; Pt -1.87 5.83 -5.17; Pt -4.25 4.46 -5.10; Pt -1.86 3.17 -4.98; Pt -4.17 7.17 -4.98; Pt -3.03 5.14 -2.87; Pt -0.81 1.05 -2.57; Pt -0.62 3.72 -2.54; Pt -3.06 2.56 -2.54; N -1.44 6.05 -0.52; N -3.04 3.27 -0.49; N -4.64 6.05 -0.49; Al -3.04 5.12 -0.11; Al -1.49 2.43 0.05; Al -4.59 7.81 0.06; N -3.04 5.12 1.85; N -4.59 7.80 1.95; N -1.49 2.43 1.95; Al -1.50 6.00 2.49; Al -3.04 3.34 2.49; Al -4.58 6.00 2.49; N -1.50 6.01 4.39; N -3.04 3.33 4.39; N -4.58 6.01 4.39; Al -4.59 7.80 4.96; Al -1.49 2.43 4.96; Al -3.04 5.11 4.98; N -4.59 7.80 6.86; N -1.48 2.43 6.86; N -3.04 5.11 6.88; Al -1.48 6.01 7.44; Al -3.03 3.32 7.44; Al -4.59 6.01 7.44; N -1.48 6.01 9.34; N -3.03 3.32 9.34; N -4.59 6.01 9.34; Al -3.03 5.11 9.91; Al -4.58 7.80 9.92; Al -1.48 2.42 9.92; N -4.58 7.79 11.82; N -1.48 2.42 11.82; N -3.03 5.11 11.82; Al -3.03 3.32 12.39; Al -1.48 6.00 12.40; Al -4.58 6.00 12.40; N -1.48 6.00 14.30; N -3.03 3.32 14.30; N -4.58 6.00 14.30; Al -4.58 7.79 14.88; Al -1.48 2.42 14.88; Al -3.03 5.11 14.88; N -4.58 7.79 16.79; N -1.48 2.42 16.79; N -3.03 5.11 16.79; Al -4.58 4.21 17.40; Al -1.48 4.21 17.40; Al -3.03 6.90 17.40; Ti -1.48 2.42 19.65; Ti -3.03 5.11 19.65; Ti -4.58 7.79 19.65; N -3.03 3.32 20.78; N -1.48 6.00 20.78; N -4.59 6.00 20.78; Ti -1.48 4.21 21.93; Ti -4.58 4.21 21.93; Ti -3.03 6.90 21.93; N -4.59 7.80 23.15; N -1.48 2.43 23.15; N -3.03 5.11 23.15; Ti -1.48 6.01 24.37; Ti -4.58 6.01 24.38; Ti -3.03 3.32 24.38; N -3.04 6.91 25.49; N -4.58 4.22 25.57; N -1.49 4.21 25.58; Ti -1.52 2.39 26.65; Ti -3.02 5.16 26.65; Ti -4.57 7.79 26.65"}}, "polarised_downwards": {"outcome": "It stays polar, with 102% of the bulk's polarisation across its middle.", "between_the_outermost_cation_planes_A": 17.47, "barriers_at_the_bottom_and_top_eV": {"HSE06's edges on r²SCAN+rVV10's line-up": {"for_electrons": [3.6, 2.24], "for_holes": [2.11, 3.47]}, "r²SCAN+rVV10": {"for_electrons": [3.5, 2.14], "for_holes": [1.46, 2.82]}, "PBEsol": {"for_electrons": [2.99, 1.83], "for_holes": [1.27, 2.43]}, "LDA": {"for_electrons": [3.07, 1.95], "for_holes": [1.29, 2.41]}, "RPBE": {"for_electrons": [3.06, 1.86], "for_holes": [1.32, 2.52]}, "TASK": {"for_electrons": [4.42, 2.77], "for_holes": [1.63, 3.28]}, "PBEsol_on_a_finer_k-mesh": {"for_electrons": [3.01, 1.84], "for_holes": [1.25, 2.42]}}, "upward_field_in_the_film_MV_per_cm": {"r²SCAN+rVV10": -7.8, "PBEsol": -6.6, "LDA": -6.4, "RPBE": -6.8, "TASK": -9.4}, "r²SCAN+rVV10_in_the_middle": {"upward_polarisation_of_its_structure_at_no_field_uC_per_cm2": -138.5, "upward_displacement_field_uC_per_cm2": -141.7, "strain_across_the_film_percent": 0.2}, "r²SCAN+rVV10_cation_planes_from_the_bottom": {"height_A": [0.0, 2.54, 5.03, 7.52, 10.01, 12.49, 14.98, 17.47], "cations'_offset_above_their_layer's_anions_A": [-0.65, -0.61, -0.61, -0.61, -0.6, -0.6, -0.6, -0.59], "that_offset_in_the_bulk_A": [-0.59, -0.59, -0.59, -0.59, -0.59, -0.59, -0.59, -0.59], "states_at_the_Fermi_level_per_eV_and_cation": [0.008, 0.0038, 0.00035, 4e-05, 1.9e-05, 0.00013, 0.00091, 0.016], "cations'_mean_Bader_charge_e": [2.35, 2.4, 2.4, 2.4, 2.4, 2.4, 2.4, 2.39]}, "r²SCAN+rVV10_interfaces": {"bottom": {"outermost_cations_to_the_electrode's_first_plane_A": 2.36, "that_plane's_buckling_A": 0.16, "outermost_non-metals'_heights_beyond_those_cations_A": {"N": [-0.65, -0.65, -0.65]}, "contacts_from_the_film_to_the_electrode": [{"pair": "Al–Pt", "per_nm2": 24.0, "shortest_and_mean_A": [2.55, 2.7]}], "Bader_charge_of_the_electrode's_nearer_half_e_per_nm2": -6.97, "outermost_non-metals'_mean_Bader_charges_e": {"N": -2.36}, "search": "PET-MAD relaxed 192 structures, and DFT tried 2. In J/m² over the chosen one they had 0.00, 0.01 in r²SCAN+rVV10, roughly, and 0.00, 0.01 on PET-MAD."}, "top": {"outermost_cations_to_the_electrode's_first_plane_A": 2.62, "that_plane's_buckling_A": 0.0, "outermost_non-metals'_heights_beyond_those_cations_A": {"N": [0.59, 0.59, 0.59]}, "contacts_from_the_film_to_the_electrode": [{"pair": "N–Ti", "per_nm2": 12.0, "shortest_and_mean_A": [2.03, 2.03]}, {"pair": "Al–Ti", "per_nm2": 36.0, "shortest_and_mean_A": [3.17, 3.17]}], "Bader_charge_of_the_electrode's_nearer_half_e_per_nm2": 5.47, "outermost_non-metals'_mean_Bader_charges_e": {"N": -2.26}, "search": "PET-MAD relaxed 192 structures, and DFT tried 3. In J/m² over the chosen one they had 0.00, 0.07, 0.15 in r²SCAN+rVV10, roughly, and 0.00, 0.03, 0.15 on PET-MAD."}}, "r²SCAN+rVV10_structure": {"formula": "N33Al24Pt20Ti12", "cell_A": [[0.0, 5.371, 0.0], [-4.651, 2.685, 0.0], [-2.851, 0.055, 41.25]], "atoms_x_y_z_A": "Pt -1.73 6.27 -12.10; Pt -4.00 4.96 -12.02; Pt -4.10 7.64 -12.00; Pt -1.72 3.53 -11.99; Pt -3.25 6.27 -9.58; Pt -0.91 2.22 -9.57; Pt -0.94 4.91 -9.57; Pt -3.25 3.57 -9.56; Pt -2.42 2.23 -7.19; Pt -0.10 0.88 -7.19; Pt -0.10 3.57 -7.19; Pt -2.43 4.92 -7.18; Pt -1.56 6.26 -4.83; Pt -3.88 7.60 -4.81; Pt -1.56 3.57 -4.80; Pt -3.88 4.91 -4.80; Pt -3.08 6.28 -2.40; Pt -0.73 2.22 -2.39; Pt -0.77 4.91 -2.39; Pt -3.08 3.57 -2.24; Al -3.06 1.83 0.00; Al -1.53 4.48 0.00; Al -4.59 4.48 0.00; N -4.62 2.70 0.65; N -3.06 5.40 0.65; N -1.50 2.70 0.65; Al -4.61 2.70 2.54; Al -3.06 5.39 2.54; Al -1.50 2.70 2.54; N -3.06 1.81 3.14; N -1.51 4.49 3.14; N -4.61 4.49 3.14; Al -3.06 1.81 5.03; Al -1.51 4.50 5.03; Al -4.61 4.50 5.03; N -4.61 2.71 5.63; N -3.06 5.39 5.63; N -1.51 2.71 5.63; Al -4.61 2.71 7.52; Al -3.06 5.39 7.52; Al -1.51 2.71 7.52; N -3.06 1.81 8.12; N -1.51 4.50 8.12; N -4.61 4.50 8.12; Al -3.06 1.81 10.01; Al -1.51 4.49 10.01; Al -4.61 4.49 10.01; N -4.61 2.70 10.61; N -3.06 5.39 10.61; N -1.51 2.70 10.61; Al -4.62 2.70 12.49; Al -3.06 5.39 12.49; Al -1.51 2.70 12.49; N -3.07 1.81 13.10; N -1.51 4.49 13.10; N -4.62 4.49 13.10; Al -3.07 1.81 14.98; Al -1.52 4.49 14.98; Al -4.62 4.49 14.98; N -4.62 2.70 15.58; N -3.07 5.39 15.58; N -1.52 2.70 15.58; Al -4.62 2.70 17.47; Al -3.07 5.39 17.47; Al -1.52 2.70 17.47; N -3.07 1.81 18.06; N -1.52 4.49 18.06; N -4.62 4.49 18.06; Ti -3.08 1.80 20.09; Ti -4.62 4.50 20.09; Ti -1.51 4.49 20.09; N -3.07 5.39 21.11; N -1.52 2.70 21.11; N -4.62 2.71 21.12; Ti -3.07 3.60 22.33; Ti -1.52 0.92 22.33; Ti -4.62 6.30 22.35; N -1.52 4.51 23.53; N -3.07 1.82 23.53; N -4.62 4.50 23.53; Ti -1.52 2.72 24.72; Ti -3.07 5.41 24.73; Ti -4.62 2.72 24.74; N -4.62 6.30 25.86; N -1.52 0.92 25.96; N -3.07 3.61 25.96; Ti -3.09 1.80 27.02; Ti -1.48 4.48 27.02; Ti -4.63 4.55 27.03"}}, "notes_on_the_results": {"doubts": ["With the film polarised upwards, the bottom electrode's planes 1, 2 and 3, counted from the film, slid over the next by up to 0.8 Å, out of its crystal's stacking."]}, "run_times": ["r²SCAN+rVV10 relaxation of the film's bulk crystal in VASP (4 atoms): 126 s on 32 vCPUs (AMD EPYC).", "r²SCAN+rVV10, PBEsol, LDA, RPBE, TASK band edges of the film's bulk crystal in VASP (4 atoms): 22 s on 32 vCPUs (AMD EPYC).", "HSE06 band edges of the film's bulk crystal in VASP (4 atoms): 49 s on 32 vCPUs (AMD EPYC).", "r²SCAN+rVV10 Berry phases and PBEsol optical permittivity of the film's bulk crystal in VASP (4 atoms): 206 s on 32 vCPUs (Intel Xeon).", "r²SCAN+rVV10 relaxation of an electrode's bulk crystal in VASP, 2 runs (4 to 8 atoms): 309 to 752 s each on 16 vCPUs (AMD EPYC).", "search for an interface's structure with the learned potential PET-MAD, 4 runs (44 to 45 atoms): 168 to 323 s each on 32 vCPUs (AMD EPYC).", "first relaxation of a capacitor with the learned potential PET-MAD, 9 runs (56 to 89 atoms): 11 to 22 s each on 8 vCPUs (AMD EPYC, Intel Xeon).", "r²SCAN+rVV10 relaxation of a capacitor in VASP, with steps from PET-MAD, 9 runs (56 to 89 atoms): 474 to 3,810 s each on 32 vCPUs (AMD EPYC, Intel Xeon).", "search for the contact between two electrodes with the learned potential PET-MAD (41 atoms): 38 s on 32 vCPUs (Intel Xeon).", "r²SCAN+rVV10 single point of a capacitor in VASP, with Bader charges by critic2, 2 runs (89 atoms): 701 to 823 s each on 32 vCPUs (AMD EPYC).", "PBEsol, LDA, RPBE single points of a capacitor in VASP, 2 runs (89 atoms): 564 to 733 s each on 32 vCPUs (AMD EPYC, Intel Xeon).", "PBEsol single point of a capacitor in VASP, 2 runs (89 atoms): 530 to 802 s each on 32 vCPUs (AMD EPYC).", "r²SCAN+rVV10 single point of a capacitor with spin in VASP, 2 runs (89 atoms): 1,440 to 1,770 s each on 32 vCPUs (AMD EPYC).", "TASK single point of a capacitor in VASP, 2 runs (89 atoms): 648 to 675 s each on 32 vCPUs (Intel Xeon).", "r²SCAN+rVV10 band edges and Berry phase of a crystal that repeats the film's middle in VASP, 2 runs (4 atoms): 46 to 49 s each on 32 vCPUs (AMD EPYC)."]}